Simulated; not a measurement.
{"formula": "Ca6AgZn2", "space_group": "Immm", "property": "orbital make-up of the electronic states", "method": {"name": "r²SCAN, with Löwdin's projections of the states", "program": "our DFT code", "known_error": "In our tests on 61 crystals, our DFT code and VASP agreed within 0.05 eV on a centre and 1 point on a share nine times in ten, but another choice of orbitals often changes a share by 10 to 60% of itself, and typically moves a centre by 0.1 eV, or by 0.3 for an early metal's d and 0.7 for a metal's p."}, "notes": ["Our DFT code projects the states on free atoms' orbitals, made orthogonal by Löwdin's method, and our own script averages over energy, so counts and shares are approximate."], "caution": "Some of these results are doubtful; see the notes after them.", "values": {"filled_shells": null, "shares_at_the_fermi_level_percent": null}, "structure": {"cell": {"a": 10.279, "b": 10.105, "c": 10.791}, "sites": [["Ca", "8l", 0, 0.3105, 0.3341], ["Ca", "8m", 0.188, 0, 0.2525], ["Ca", "8n", 0.1752, 0.2697, 0], ["Ag", "2a", 0, 0, 0], ["Ag", "2c", 0.5, 0.5, 0], ["Zn", "4e", 0.3291, 0, 0], ["Zn", "4j", 0.5, 0, 0.3852]], "relaxed_in": "r²SCAN", "starting_structure": "a calculated one from the Alexandria database"}, "ground_state": {"method": "r²SCAN", "program": "our DFT code", "energy_above_hull_meV_per_atom": 39, "magnetic_order": "ferromagnetic", "kind_of_order_is_decided_in_this_method": false}, "notes_on_the_results": {"notes": ["A run for this analysis departs from the ground state's: a moment differs by 0.24 μB. So one of the two isn't converged, or they are in different states. For that reason its figures, which follow, don't count as the crystal's values. Filled states per atom, of the shells that this analysis covers, with their centre, and in brackets their mean energies around the 10% and the 90% mark: Ag 4d, 9.9 electrons at −4.69 eV (−4.82 to −4.51); Zn 3d, 10.0 electrons at −7.32 eV (−7.54 to −7.14). Energies are from the Fermi level, and states are counted down to −12 eV, or −17 for Zn 3d. A shell may have gaps between its marks, and a little weight in a distant band can pull either one far out.", "A run for this analysis departs from the ground state's: a moment differs by 0.24 μB. So one of the two isn't converged, or they are in different states. For that reason its figures, which follow, don't count as the crystal's values. States at the Fermi level, per eV and per atom of each element: Ca 3d 0.672, Ag 4d 0.021 and Zn 3d 0.005. So the states there are 58% Ca 3d and 42% in other orbitals. The d shell of Ca is wide enough to take in part of its neighbours' states, so its share can be too high. All the states, of both spins, per eV and atom: 0.776 at the Fermi level. Below it they average 0.797 over 0.3 eV and 0.565 over 1.5 eV, and above it 1.000 and 0.857. Within 1.5 eV of the Fermi level, and averaged over about 0.1 eV, that density is highest (1.20) at +0.45 eV, and stays above half of that from −0.58 to +0.83 eV. It is lowest (0.27) at the lower end of that range.", "The remaining notes are on the crystal's structure and ground state.", "The magnetic order is undecided, since no order with opposed spins was tried. DFT often gives a metal weak moments that the real one lacks, so this one's may not be real."]}, "run_times": {"this_property": ["Our DFT code, r²SCAN single point with density of states, 8 runs (18 atoms, 9×9×9 k-mesh for the density of states, spin-polarised): from 3.4 min (5×5×5 k-mesh) to 13 min (8×8×8 k-mesh) on 16 vCPUs, summing to 63 min.", "Of these, the runs added for the analysis of the shells (methods run: r²SCAN) used 6.3 vCPU-hours.", "Of these, the runs added for the analysis of the Fermi level (methods run: r²SCAN) used 11 vCPU-hours.", "A calculation may also rest on runs that weren't added for it."]}}